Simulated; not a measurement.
{"formula": "Ba2Bi2O2Te3", "space_group": "C2/m", "property": "phonon spectrum", "method": {"name": "harmonic phonons by finite displacements in r²SCAN+rVV10", "program": "The DFT code for the forces and phonopy 4.13 for the interpolation, with our own scripts for the force constants and sums", "known_error": "In our tests of r²SCAN on insulators without moments, the highest optical frequency at Γ, without any longitudinal shift, was typically 1.3% from the measured one (91 crystals) and the entropy at 298 K 1.2% (62), with nine in ten within about 6 and 4%, but one soft polar mode was 30% too low."}, "notes": ["The force constants are from frozen waves at 14 distinct wavevectors, on a superlattice that is at least 17 Å across.", "The LO–TO splitting is from Born charges and ε∞ found by perturbation theory with r²SCAN.", "The optical frequencies at Γ are without the shift of the longitudinal modes.", "The sums over the modes are given whether or not the crystal survives to each temperature, and leave out anharmonicity and thermal expansion.", "An instability between the calculated wavevectors could be missed, as could a weak one to a uniform strain.", "The Debye temperature is that of a Debye spectrum with the same mean frequency, and can lie far from the usual one, which rests on the sound waves.", "The dispersion's lines are in the reciprocal axes of the conventional cell, and run from Γ up to the wave that doubles the primitive cell. A point with * is interpolated, which is least sure for the lowest branches, and can make a real mode imaginary. At ζ = 0 the longitudinal modes have their shift for that direction.", "Wavevectors q are in the reciprocal axes of the conventional cell.", "The vibrations are calculated without spin–orbit coupling, which can shift them with such heavy atoms.", "The remaining notes are on the crystal's structure and ground state.", "Without spin–orbit coupling, the gap in r²SCAN+rVV10 of a compound of Pb, Bi or Po can be far wider than the real one, as it is in PbTe and Bi₂Te₃.", "With spin–orbit coupling a gap in r²SCAN+rVV10 is usually too narrow, so it needn't be nearer the real one than the gap without."], "structure": {"cell": {"a": 14.518, "b": 4.378, "c": 9.961, "beta": 121.57}, "sites": [["Ba", "4i", 0.1124, 0, 0.4072], ["Bi", "4i", 0.3136, 0, 0.8603], ["O", "4i", 0.3126, 0, 0.648], ["Te", "2a", 0, 0, 0], ["Te", "4i", 0.3637, 0, 0.2655]], "relaxed_in": "r²SCAN+rVV10", "starting_structure": "a calculated one, made by putting other elements into a structure from the Materials Project or the Crystallography Open Database and relaxing it with the learned potential PET-OMat"}, "values": {"has_imaginary_modes": false, "highest_frequency_cm-1": 531, "optical_frequencies_at_gamma_cm-1": [52, 53, 58, 64, 65, 65, 74, 75, 81, 86, 94, 99, 105, 106, 121, 125, 133, 133, 259, 270, 275, 291, 468, 509], "highest_longitudinal_frequency_at_gamma_cm-1": 531, "frequencies_at_zone_boundary_cm-1": {"q = (1, 0, 1/2)": [28, 32, 44, 53, 54, 54, 60, 61, 64, 68, 71, 77, 86, 97, 98, 105, 114, 123, 130, 134, 138, 260, 274, 275, 298, 492, 518], "q = (1, 0, 0)": [28, 38, 40, 40, 56, 62, 63, 65, 65, 71, 75, 77, 81, 94, 96, 105, 111, 116, 131, 134, 145, 262, 271, 274, 313, 480, 514], "q = (0, 0, 1/2)": [28, 30, 35, 37, 51, 60, 61, 66, 70, 71, 77, 80, 82, 94, 101, 106, 117, 123, 126, 135, 138, 261, 267, 273, 309, 503, 517], "q = (1/2, 1/2, 1/2)": [37, 44, 54, 54, 59, 65, 67, 72, 73, 82, 84, 87, 93, 94, 101, 102, 111, 118, 121, 132, 133, 256, 262, 308, 315, 477, 478], "q = (1/2, 1/2, 0)": [38, 50, 53, 56, 58, 63, 63, 72, 72, 81, 84, 88, 92, 94, 103, 106, 112, 119, 121, 132, 133, 259, 260, 309, 315, 472, 475]}, "dispersion_cm-1": {"(ζ, 0, 0)": {"ζ = 0": [0, 0, 0, 53, 58, 59, 64, 65, 65, 75, 76, 81, 87, 94, 99, 106, 118, 125, 133, 133, 142, 259, 270, 275, 315, 468, 509], "ζ = 1/2": [21, 24, 39, 45, 46, 59, 62, 65, 67, 71, 77, 79, 84, 96, 97, 105, 117, 122, 131, 135, 143, 260, 270, 274, 313, 472, 514], "ζ = 1": [28, 38, 40, 40, 56, 62, 63, 65, 65, 71, 75, 77, 81, 94, 96, 105, 111, 116, 131, 134, 145, 262, 271, 274, 313, 480, 514]}, "(0, ζ, 0)": {"ζ = 0": [0, 0, 0, 52, 53, 58, 64, 65, 74, 75, 81, 86, 94, 99, 105, 106, 121, 125, 127, 133, 133, 270, 275, 284, 291, 468, 509], "ζ = 1/2": [39, 45, 55, 56, 59, 65, 66, 71, 72, 83, 84, 86, 93, 97, 98, 104, 111, 118, 123, 132, 133, 259, 259, 311, 314, 473, 474], "ζ = 1": [28, 38, 40, 40, 56, 62, 63, 65, 65, 71, 75, 77, 81, 94, 96, 105, 111, 116, 131, 134, 145, 262, 271, 274, 313, 480, 514]}, "(0, 0, ζ)": {"ζ = 0": [0, 0, 0, 53, 58, 59, 64, 65, 65, 75, 76, 81, 86, 94, 99, 106, 114, 125, 127, 133, 143, 259, 270, 275, 304, 509, 509], "ζ = 1/4*": [16, 17, 30, 46, 48, 60, 63, 68, 68, 73, 77, 81, 84, 94, 100, 106, 116, 121, 128, 134, 141, 260, 269, 274, 306, 504, 515], "ζ = 1/2": [28, 30, 35, 37, 51, 60, 61, 66, 70, 71, 77, 80, 82, 94, 101, 106, 117, 123, 126, 135, 138, 261, 267, 273, 309, 503, 517]}}, "density_of_states": {"bin_width_cm-1": 40, "percent_of_modes": [5, 33, 28, 11, 0, 0, 9, 6, 0, 0, 0, 3, 4, 0]}, "mean_frequency_cm-1": 142, "mean_frequency_by_element_cm-1": {"Ba": 94, "Bi": 82, "O": 339, "Te": 84}, "debye_temperature_of_the_mean_frequency_K": 273, "widest_gap_cm-1": 145, "branch_groups": [{"branches": 21, "range_cm-1": [0, 145], "kinetic_energy_percent": {"Te": 43, "Ba": 28, "Bi": 28}}, {"branches": 4, "range_cm-1": [256, 322], "kinetic_energy_percent": {"O": 97}}, {"branches": 2, "range_cm-1": [467, 531], "kinetic_energy_percent": {"O": 95}}], "zero_point_energy_meV_per_atom": 26.5, "vibrational_free_energy_meV_per_atom": {"50 K": 25, "100 K": 18, "200 K": -10, "298 K": -49, "600 K": -210, "1000 K": -483}, "vibrational_entropy_J_per_K_mol_atoms": {"50 K": 8.3, "100 K": 19.0, "200 K": 33.1, "298 K": 42.3, "600 K": 59.1, "1000 K": 71.7}, "isochoric_heat_capacity_J_per_K_mol_atoms": {"50 K": 12.4, "100 K": 18.3, "200 K": 22.1, "298 K": 23.5, "600 K": 24.5, "1000 K": 24.8}, "isochoric_specific_heat_at_298_K_J_per_g_K": 0.191, "mean_on_site_force_constant_N_per_m": {"Ba": 83, "Bi": 131, "O": 120, "Te": 60}, "rms_displacement_along_one_axis_at_298_K_Å": {"Ba": 0.106, "Bi": 0.106, "O": 0.109, "Te": 0.116}, "rms_displacement_along_one_axis_at_0_K_Å": {"Ba": 0.04, "Bi": 0.036, "O": 0.062, "Te": 0.043}, "rms_displacement_by_axis_at_298_K_Å": {"Ba": {"a": 0.109, "b": 0.104, "c": 0.109}, "Bi": {"a": 0.114, "b": 0.105, "c": 0.1}, "O": {"a": 0.114, "b": 0.111, "c": 0.103}, "Te": {"a": 0.116, "b": 0.106, "c": 0.134}}}, "ground_state": {"method": "r²SCAN+rVV10", "program": "dft", "energy_above_hull_meV_per_atom": 0, "magnetic_order": "none"}, "notes_on_the_results": {"notes": ["The zone's boundary is listed only where a wave doubles the cell. The softest mode there has 45% of its kinetic energy on Bi, 27% on Te and 24% on Ba, and moves the atoms mostly along b. Bi moves furthest."]}, "run_times": {"this_property": ["r²SCAN+rVV10 single point (9 atoms, 128 k-points): 20 s on 4 vCPUs (AMD EPYC).", "r²SCAN+rVV10 single point, 169 runs: from 8 s (9 atoms, 128 k-points) to 3.5 min (36 atoms, 32 k-points) on 16 vCPUs, summing to 3.6 h.", "r²SCAN DFPT permittivity and Born charges with their ground state (9 atoms, 60 k-points, 270-point k-mesh for the density and further k-points of its own for the field's response): 73 s on 16 vCPUs (AMD EPYC).", "phonopy, phonon spectrum and thermal properties from given force constants (9 atoms): 2 s on 4 vCPUs (Intel Xeon).", "phonopy, phonon density of states from given force constants (9 atoms): 2 s on 4 vCPUs (Intel Xeon).", "phonopy, phonon dispersion from given force constants (9 atoms): 1 s on 4 vCPUs (Intel Xeon).", "Together these used 57 vCPU-hours."]}}